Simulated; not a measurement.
{"formula": "Ra3Fe3TaSi2O14", "space_group": "P321", "property": "effective masses", "method": {"name": "r²SCAN+U without spin–orbit coupling or phonons, as the bare bands' conductivity masses, averaged over each edge's carriers at 300 K", "program": "The DFT code and BoltzTraP2 26.3.1"}, "notes": ["A carrier's mass is the harmonic mean over directions.", "The distance to the next band is the least at one k-point, among the states within 0.1 eV of the edge.", "The masses are averaged over magnetic domains.", "A density-of-states mass is that of one band with both spins which would hold as many carriers.", "The moments are held in their order, which a real crystal may have lost at 300 K. Another order, even of nearly the same energy, can halve or double a heavy mass.", "These masses can depend strongly on the U, and with the same U two codes differed by a quarter in one of our tests. Real carriers in such a crystal may hop as small polarons, which are left out.", "The remaining notes are on the crystal's structure and ground state.", "Nearly all the compounds of Ra from which the hull is built are copies of like elements' compounds, so a missing competing phase is likelier than usual.", "In our tests on oxides, the gap in r²SCAN with a U missed measured ones by 0.5 eV on average, and was about as often too wide as too narrow.", "r²SCAN+U can choose the wrong magnetic order, or give one to a crystal that really has none."], "caution": "Some of these results are doubtful; see the notes after them.", "values": {"electron_mass_mₑ": 13, "electron_masses_by_direction_mₑ": {"in the ab plane": 18, "along c": 8.2}, "electron_density_of_states_mass_mₑ": 6.9, "effective_density_of_conduction_states_at_300_K_per_cm3": 4.5e+20, "conduction_bottom_at": "M", "distance_to_the_next_conduction_band_of_its_spin_eV": 0.0, "distance_to_the_conduction_bottom_of_the_other_spin_eV": 0.09, "hole_mass_mₑ": 6.7, "hole_masses_by_direction_mₑ": {"in the ab plane": 6.8, "along c": 6.5}, "hole_density_of_states_mass_mₑ": 3.9, "effective_density_of_valence_states_at_300_K_per_cm3": 1.9e+20, "valence_top_at": "L", "distance_to_the_next_valence_band_of_its_spin_eV": 0.02, "distance_to_the_valence_top_of_the_other_spin_eV": 0.15}, "structure": {"cell": {"a": 8.709, "c": 5.3}, "sites": [["Ra", "3e", 0.4324, 0, 0], ["Fe", "3f", 0.7458, 0, 0.5], ["Ta", "1a", 0, 0, 0], ["Si", "2d", "1/3", "2/3", 0.5152], ["O", "2d", "1/3", "2/3", 0.214], ["O", "6g", 0.1077, 0.2131, 0.2214], ["O", "6g", 0.1803, 0.704, 0.6353]], "relaxed_in": "r²SCAN+U (U = 2.5 eV on Fe)", "starting_structure": "a guess, made by putting other elements into another crystal's structure, with its cell estimated from like compounds, by learned potentials and a fit to DFT's volumes"}, "ground_state": {"method": "r²SCAN+U", "program": "dft", "energy_above_hull_meV_per_atom": 0, "magnetic_order": "ferrimagnetic", "kind_of_order_is_decided_in_this_method": false}, "notes_on_the_results": {"notes": ["The remaining notes are on the crystal's structure and ground state.", "The magnetic order is undecided, since most of the net moment is that of Fe spins, alone or in chains or layers, on which the other spins' couplings largely cancel, and no order was obtained that differs only in that these alternate.", "A non-collinear magnetic order, of which none was calculated, is likely to be lower."], "on_the_method": {"known_error": "We have no test on magnets or on bands as narrow as its electrons' and holes', whose masses depend strongly on the functional and the U, and whose real carriers often hop as small polarons."}}, "run_times": {"this_property": ["r²SCAN+U single point with band energies, 5 runs (23 atoms, 144 k-points, spin-polarised): from 2.0 min (bands at 28 k-points) to 15 min (bands at 290 k-points) on 16 vCPUs (Intel Xeon), summing to 39 min.", "BoltzTraP2, band interpolation and Boltzmann transport (23 atoms, 22 bands, 333 irreducible k-points): 12 s on 4 vCPUs (AMD EPYC).", "Together these used 10 vCPU-hours."]}}